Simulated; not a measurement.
{"material": "amorphous In₇₇Ga₁₇Sn₆ oxide", "family": "amorphous oxide semiconductors", "design": {"base": "In", "second": "Sn", "second_percent": 6, "third": "Ga", "third_percent": 17, "fourth": null, "fourth_percent": 0}, "nominal_atomic_percent": {"Ga": 6.72, "In": 30.43, "O": 60.47, "Sn": 2.37}, "method": "One cell of this glass, which learned potentials quenched from the melt and DFT then relaxed. One cell's values scatter about the glass's. Springs kept the hot anions from pairing. So fast a quench leaves more disorder than a real glass has, and the composition may really crystallise or unmix. VASP then calculated the cells in r²SCAN+rVV10 at one k-point, without spin. A cell counts as relaxed if no force is over 0.15 eV/Å. A learned potential proposes how the ions follow a strain or a field, and directions in which it slides are pinned. That can leave one cell's modulus a fifth too high. The moduli are Voigt's averages, an upper bound. Neighbours are counted within 1.32 times the cation's usual distance to its three nearest anions, and their means are over the cations. The mean bond length averages each kind of bond's median. The formation energy is from the elements' crystals and molecules, whose runs had their own cutoff and k-meshes, with no correction. The electrons' responses are plain r²SCAN's. ε∞ is from our DFT code, by perturbation theory on a 3×3×3 mesh, with the cells as VASP had relaxed them. The ions' part of κ is VASP's, with Born charges from a finite field at one k-point. The spectrum is VASP's, of independent electrons on a 3×3×3 mesh, with the empty bands raised by HSE06's shift. Tauc's line is fitted where α is 30,000 to 200,000 per cm, and no gap is given where it ends well below the cells' lowest transitions. The index is at 633 nm, from our DFT code's ε∞, with that spectrum's dispersion.", "check_against_measurements": {"summary": "Against measurements on dense films and bulk glasses of oxides and oxynitrides, this method's mean error, and its root-mean-square error in a change, were: density 1% low and 5% (45 cases); Young's modulus 18% low and 21% (29 cases); index 1% high and 3% (34 cases); dielectric constant κ 3% low and 37% (76 cases); Tauc gap 13% low and 23% (31 cases, and 1 with no value). Over amorphous materials of all sorts, they were 1% high and 2% for 50 bond lengths, and 1% high and 13% for 53 coordination numbers. No formation energy or thermal conductivity was compared. Those cases had ε∞ from VASP's finite field at one k-point, so the index and κ with our DFT code's ε∞ haven't been compared with measurements.", "properties": {"density": {"bar": "met", "least_change_taken_as_resolved": "12%"}, "Young's modulus": {"bar": "missed, with an error in a change of 21% (23% among films), against a bar of 11% and 64% for predicting no change", "least_change_taken_as_resolved": "26%"}, "refractive index": {"bar": "missed, with an error in a change of 4.1% among films, against a bar of 3.5% and 19% for predicting no change", "least_change_taken_as_resolved": "7%"}, "dielectric constant κ": {"bar": "missed, with an error in a change of 37% (45% among films), against a bar of 15% and 90% for predicting no change", "least_change_taken_as_resolved": "57%"}, "mean bond length": {"bar": "missed, with an error in a change of 2.7% among films, against a bar of 2% and 22% for predicting no change", "least_change_taken_as_resolved": "4%"}, "mean coordination number": {"bar": "missed, with an error in a change of 13% (15% among films), against a bar of 10% and 69% for predicting no change", "least_change_taken_as_resolved": "17%"}}}, "atoms_in_the_cell": {"Ga": 7, "In": 31, "O": 61, "Sn": 2}, "density_g_per_cm3": 6.699, "youngs_modulus_gpa": 125.06, "mean_coordination": 5.5, "mean_bond_length_angstrom": 2.126, "formation_energy_ev_per_atom": -1.841, "static_dielectric_constant": 16.62, "refractive_index": 2.152, "bulk_modulus_gpa": 121.566, "shear_modulus_gpa": 47.067, "electronic_dielectric_constant": 4.369, "hse06_gap_between_levels_at_gamma_ev": 2.251, "failures": [], "structure_from_the_learned_potential": {"cubic_cell_side_angstrom": 10.949, "positions_angstrom": {"Ga": [[0.289, 5.058, 4.518], [4.812, 5.386, 8.473], [9.81, 0.846, 6.768], [8.849, 1.098, 3.874], [9.079, 4.823, 6.942], [1.72, 4.214, 10.737], [0.077, 7.266, 0.384]], "In": [[8.515, 5.061, 9.801], [7.232, 9.467, 2.341], [4.166, 2.142, 9.43], [1.32, 1.712, 4.244], [9.401, 8.194, 4.544], [10.233, 3.257, 1.899], [4.622, 9.984, 0.579], [3.751, 9.968, 4.101], [9.656, 8.246, 7.952], [6.774, 10.596, 5.551], [3.225, 6.704, 6.204], [7.8, 10.11, 10.227], [7.003, 4.036, 4.262], [5.213, 7.167, 3.224], [5.159, 1.713, 3.306], [0.89, 6.269, 8.465], [10.341, 2.016, 9.829], [6.519, 7.02, 6.571], [7.01, 2.157, 8.292], [6.298, 7.365, 10.115], [10.6, 10.431, 1.524], [1.677, 9.881, 9.763], [3.313, 4.336, 3.841], [1.333, 3.398, 7.339], [2.486, 1.506, 1.232], [4.145, 2.205, 6.394], [7.472, 1.959, 0.687], [4.61, 9.737, 8.023], [5.282, 4.406, 0.779], [3.32, 7.007, 0.785], [1.407, 7.752, 3.495]], "O": [[3.967, 5.472, 2.133], [2.054, 5.857, 4.547], [4.572, 7.131, 7.781], [2.363, 3.109, 5.493], [7.128, 5.633, 0.331], [8.865, 9.503, 1.002], [9.08, 3.329, 0.079], [2.545, 9.748, 7.895], [7.978, 0.794, 6.888], [0.192, 0.123, 10.515], [4.056, 0.114, 2.308], [0.654, 3.642, 3.394], [5.74, 9.441, 9.737], [10.255, 1.38, 5.022], [0.796, 2.756, 0.511], [8.187, 8.292, 9.417], [8.399, 8.015, 6.291], [3.297, 0.493, 10.538], [5.015, 3.414, 4.734], [2.579, 5.317, 7.66], [5.01, 6.378, 5.15], [3.144, 8.729, 10.66], [1.056, 0.611, 2.464], [8.326, 10.258, 4.094], [7.742, 5.25, 5.795], [5.921, 9.109, 6.635], [0.334, 8.013, 9.635], [5.267, 0.917, 7.958], [4.91, 0.598, 5.104], [0.625, 7.664, 6.891], [9.66, 6.056, 8.282], [10.776, 1.951, 7.836], [0.602, 8.484, 1.613], [8.323, 1.078, 9.763], [5.053, 3.65, 7.866], [3.143, 2.474, 2.946], [7.261, 1.892, 4.276], [2.765, 8.5, 5.279], [4.575, 5.892, 10.301], [10.747, 4.512, 6.196], [8.112, 7.676, 3.015], [8.838, 4.324, 3.006], [8.493, 3.614, 8.227], [3.303, 8.113, 2.671], [6.562, 0.031, 0.96], [1.545, 5.996, 0.275], [5.746, 9.189, 3.831], [5.724, 8.102, 1.174], [2.212, 0.123, 5.269], [3.361, 3.397, 0.041], [2.727, 2.021, 7.976], [6.17, 2.958, 1.997], [0.666, 4.246, 9.227], [6.075, 2.778, 10.22], [0.228, 9.223, 4.471], [9.226, 1.354, 2.068], [6.489, 5.55, 2.896], [6.731, 5.973, 8.544], [9.686, 6.06, 0.588], [10.552, 6.549, 3.714], [10.529, 10.139, 7.246]], "Sn": [[1.278, 9.545, 6.25], [8.26, 5.975, 2.036]]}}, "structure_relaxed_by_dft": {"cubic_cell_side_angstrom": 10.925, "positions_angstrom": {"Ga": [[0.291, 5.056, 4.505], [4.697, 5.363, 8.427], [9.791, 0.823, 6.753], [8.853, 1.074, 3.85], [9.074, 4.824, 6.932], [1.719, 4.189, 10.706], [0.009, 7.302, 0.382]], "In": [[8.452, 5.056, 9.77], [7.212, 9.432, 2.318], [4.165, 2.107, 9.403], [1.333, 1.746, 4.233], [9.376, 8.188, 4.527], [10.192, 3.279, 1.885], [4.609, 9.961, 0.564], [3.726, 9.978, 4.058], [9.653, 8.199, 7.963], [6.751, 10.588, 5.518], [3.114, 6.739, 6.251], [7.782, 10.074, 10.186], [6.995, 4.003, 4.249], [5.163, 7.164, 3.246], [5.152, 1.715, 3.284], [0.945, 6.252, 8.571], [10.308, 2.047, 9.791], [6.498, 6.968, 6.549], [6.982, 2.157, 8.26], [6.235, 7.341, 10.068], [10.582, 10.433, 1.513], [1.683, 9.909, 9.73], [3.376, 4.373, 3.893], [1.34, 3.383, 7.325], [2.489, 1.527, 1.242], [4.126, 2.16, 6.383], [7.45, 1.952, 0.674], [4.615, 9.628, 7.975], [5.243, 4.394, 0.768], [3.286, 7.003, 0.765], [1.412, 7.738, 3.488]], "O": [[3.916, 5.47, 2.118], [2.046, 5.863, 4.55], [4.531, 7.191, 7.784], [2.379, 3.141, 5.492], [7.075, 5.614, 0.335], [8.864, 9.469, 0.984], [9.039, 3.338, 0.078], [2.555, 9.771, 7.869], [7.958, 0.797, 6.861], [0.19, 0.16, 10.488], [4.045, 0.137, 2.277], [0.636, 3.638, 3.379], [5.732, 9.429, 9.711], [10.248, 1.372, 5.009], [0.791, 2.756, 0.533], [8.154, 8.233, 9.406], [8.45, 7.876, 6.295], [3.277, 0.489, 10.519], [5.036, 3.381, 4.747], [2.663, 5.278, 7.751], [4.912, 6.336, 5.169], [3.136, 8.711, 10.594], [1.084, 0.593, 2.477], [8.331, 10.201, 4.079], [7.704, 5.211, 5.796], [6.012, 9.065, 6.63], [0.292, 8.065, 9.613], [5.264, 0.876, 7.93], [4.889, 0.587, 5.083], [0.837, 7.581, 6.913], [9.679, 6.035, 8.296], [10.777, 1.917, 7.81], [0.615, 8.483, 1.613], [8.304, 1.071, 9.73], [5.052, 3.614, 7.831], [3.153, 2.515, 2.947], [7.244, 1.844, 4.245], [2.802, 8.524, 5.247], [4.526, 5.88, 10.273], [10.738, 4.501, 6.187], [8.086, 7.658, 3.005], [8.8, 4.324, 3.013], [8.49, 3.593, 8.21], [3.286, 8.124, 2.636], [6.548, 0.034, 0.965], [1.513, 6.021, 0.125], [5.725, 9.178, 3.819], [5.702, 8.085, 1.168], [2.21, 0.166, 5.271], [3.36, 3.376, 0.038], [2.71, 1.996, 7.972], [6.172, 2.975, 1.995], [0.648, 4.189, 9.198], [6.058, 2.781, 10.196], [0.246, 9.19, 4.491], [9.223, 1.35, 2.043], [6.437, 5.547, 2.928], [6.673, 5.938, 8.51], [9.646, 6.039, 0.6], [10.525, 6.547, 3.692], [10.501, 10.063, 7.221]], "Sn": [[1.307, 9.537, 6.241], [8.198, 5.96, 2.033]]}}, "run_times": ["r²SCAN response to a field in our DFT code, 4 runs (99 to 101 atoms): 27 to 32 s each on one H100."]}